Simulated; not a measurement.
{"formula": "K4ZrO4", "space_group": "P-1", "property": "orbital make-up of the electronic states", "method": {"name": "r²SCAN, with Löwdin's projections of the states", "program": "our DFT code", "known_error": "In our tests on 61 crystals, our DFT code and VASP agreed within 0.05 eV on a centre and 1 point on a share nine times in ten, but another choice of orbitals often changes a share by 10 to 60% of itself, and typically moves a centre by 0.1 eV, or by 0.3 for an early metal's d and 0.7 for a metal's p."}, "notes": ["Our DFT code projects the states on free atoms' orbitals, made orthogonal by Löwdin's method, and our own script averages over energy, so counts and shares are approximate.", "A shell's centre is the mean energy of the middle 80% of its filled states, over all its element's atoms, and its marks are the means around their 10% and 90% points. Its count includes its share of the bonds, so a formally empty shell has one too.", "What a shell has below the lowest energy that is counted, as in the 2s bands of N, O and F, is left out, so its count can be short.", "Energies are from the valence-band top, and states are counted down to −12 eV, or −17 for K 3p. A shell may have gaps between its marks, so its centre is a mean and needn't be a level. Weight in a distant band can pull a mark far out, and the centre too.", "The shares of the highest filled and the lowest empty state are means over any states that are degenerate with them. Those within 0.3 eV can differ, since a flatter band nearby can outweigh that state.", "The remaining notes are on the crystal's structure and ground state.", "The gap in r²SCAN is typically 20 to 30% too narrow, by our tests."], "caution": "Some of these results are doubtful; see the notes after them.", "structure": {"cell": {"a": 6.554, "b": 6.543, "c": 9.803, "alpha": 71.9, "beta": 80.4, "gamma": 67.22}, "sites": [["K", "2i", 0.2264, 0.457, 0.1124], ["K", "2i", 0.2387, 0.2593, 0.5214], ["K", "2i", 0.2678, 0.9036, 0.3268], ["K", "2i", 0.2715, 0.0151, 0.9406], ["Zr", "2i", 0.2794, 0.655, 0.7442], ["O", "2i", 0.0354, 0.7929, 0.8741], ["O", "2i", 0.1479, 0.6548, 0.5774], ["O", "2i", 0.4598, 0.3434, 0.8573], ["O", "2i", 0.4672, 0.8458, 0.694]], "relaxed_in": "r²SCAN", "starting_structure": "a calculated one from the Materials Project"}, "values": {"filled_shells": {"K 3p": {"electrons_per_atom": 6.0, "centre_eV": -12.18, "lower_mark_eV": -12.5, "upper_mark_eV": -11.9}, "Zr 4d": {"electrons_per_atom": 2.1, "centre_eV": -1.43, "lower_mark_eV": -1.7, "upper_mark_eV": -1.3}, "O 2p": {"electrons_per_atom": 5.1, "centre_eV": -0.75, "lower_mark_eV": -1.5, "upper_mark_eV": -0.1}}, "shares_within_0.3_eV_of_the_valence_band_top_percent": {"O 2p": 96, "the rest": 4}, "shares_within_0.3_eV_of_the_conduction_band_bottom_percent": {"O 2p": 2, "Zr 4d": 1, "the rest": 97}, "shares_of_the_highest_filled_state_percent": {"O 2p": 97, "the rest": 3}, "shares_of_the_lowest_empty_state_percent": {"O 2p": 1, "the rest": 99}}, "ground_state": {"method": "r²SCAN", "program": "our DFT code", "energy_above_hull_meV_per_atom": 0, "magnetic_order": "none"}, "notes_on_the_results": {"notes": ["The highest energy at which K 3p holds most of the states is −11.78 eV, and the next band begins 10.00 eV above that.", "The rest of the states lies in shells that aren't named, such as most elements' outer s, or in no orbital, as between the atoms. At the conduction-band bottom it is so large that the named shells are a poor description. Most metals' empty p shells aren't projected on, so their neighbours' counts and shares take in part of that weight."]}, "run_times": {"this_property": ["Our DFT code, r²SCAN single point with density of states (18 atoms, 60 k-points, 540-point k-mesh for the density of states): 58 s on 16 vCPUs (AMD EPYC)."]}}